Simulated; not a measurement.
{"formula": "Sr3LaBi4Cu2O12", "space_group": "P1", "property": "plasma frequency and Fermi velocity", "method": {"name": "r²SCAN+U+rVV10 (U = 3 eV on Cu)", "program": "The DFT code and BoltzTraP2 26.3.1", "known_error": "In our tests on 28 metals, its plasma frequencies missed the measured ones by 13% in the median and were mostly too high, most of all in the magnets Fe and FeSn, at 1.7 and 2.6 times the measured."}, "notes": ["BoltzTraP2 interpolated the bands from 844 irreducible k-points. The sums over the Fermi surface are at 300 K, without spin–orbit coupling. The plasma frequency is Drude's, unscreened. All electrons are taken to have one mean free path λ, which isn't calculated. Correlations that make electrons heavier are left out.", "These figures depend on the U, and this method can leave a real Mott insulator metallic.", "These are the figures of the magnetic order that is given, and can change much with that order.", "The remaining notes are on the crystal's structure and ground state.", "r²SCAN+U+rVV10 can choose the wrong magnetic order, or give one to a crystal that really has none."], "caution": "Some of these results are doubtful; see the notes after them.", "structure": {"cell": {"a": 5.312, "b": 5.362, "c": 12.302, "alpha": 91.53, "beta": 99.94, "gamma": 89.89}, "sites": [["Sr", "1a", 0, 0, 0], ["Sr", "1a", 0.1145, 0.0214, 0.291], ["Sr", "1a", 0.4976, 0.4997, 0.9944], ["La", "1a", 0.611, 0.5138, 0.2817], ["Bi", "1a", 0.2403, 0.5515, 0.5228], ["Bi", "1a", 0.3741, 0.019, 0.7701], ["Bi", "1a", 0.7386, 0.0183, 0.5252], ["Bi", "1a", 0.8757, 0.5188, 0.7698], ["Cu", "1a", 0.0558, 0.5094, 0.1415], ["Cu", "1a", 0.5558, 0.0086, 0.1416], ["O", "1a", 0.1372, 0.5004, 0.3548], ["O", "1a", 0.131, 0.9382, 0.5093], ["O", "1a", 0.3135, 0.2644, 0.1484], ["O", "1a", 0.313, 0.7569, 0.1526], ["O", "1a", 0.4732, 0.4267, 0.7812], ["O", "1a", 0.4782, 0.9907, 0.9389], ["O", "1a", 0.636, 0.0617, 0.3573], ["O", "1a", 0.6378, 0.6267, 0.5027], ["O", "1a", 0.8054, 0.2624, 0.1479], ["O", "1a", 0.8056, 0.7552, 0.1522], ["O", "1a", 0.9678, 0.9265, 0.7804], ["O", "1a", 0.9814, 0.4924, 0.9383]], "relaxed_in": "r²SCAN+U+rVV10 (U = 3 eV on Cu)", "starting_structure": "a calculated one from the Alexandria database"}, "values": {"plasma_frequency_eV": 1.94, "rms_fermi_velocity_1e5_m_per_s": 4.81, "resistivity_times_mean_free_path_1e-16_ohm_m2": 66.8, "lowest_plasma_frequency_eV": 0.08, "highest_plasma_frequency_eV": 2.5, "resistivity_times_mean_free_path_along_best_axis_1e-16_ohm_m2": 40.2, "resistivity_times_mean_free_path_along_worst_axis_1e-16_ohm_m2": null, "spin_polarisation_of_current_percent": 0}, "ground_state": {"method": "r²SCAN+U+rVV10", "program": "dft", "energy_above_hull_meV_per_atom": 64, "magnetic_order": "ferrimagnetic", "kind_of_order_is_decided_in_this_method": false}, "notes_on_the_results": {"notes": ["The plasma frequency is 2.50 eV at 15° from [1−10], 2.26 at 15° from [110] and 0.08 normal to the ab plane, with a root mean square of 1.94.", "The resistivity times λ is 40.2 × 10⁻¹⁶ Ω m² at 17° from [1−10], 50.0 at 17° from [110] and 23000 normal to the ab plane, with a harmonic mean of 66.8. A product of over 999 isn't given as a value, since it is only rough, and the k-mesh's noise can make it far too low.", "The mean plasma frequency is 1.37 eV for the spin of the positive moments and 1.37 eV for the spin of the negative moments, which add in squares. In these sums the two spins have 0.05 and 0.05 states per eV and atom, with root-mean-square velocities of 4.80 and 4.82 × 10⁵ m/s. With one relaxation time, the current's spin polarisation is 0%.", "A plasma frequency under 0.2 eV may be mostly the k-mesh's noise.", "The remaining notes are on the crystal's structure and ground state.", "Its opposed Cu moments are equal, as in an antiferromagnet, and it counts as ferrimagnetic only because no symmetry relates their sites.", "The crystal comes out as a metal with its U, which suits insulators: a U favours moments, and an order of charges or orbitals that would open a gap can be missed."]}, "run_times": {"this_property": ["r²SCAN+U+rVV10 single point with band energies, 6 runs (22 atoms, 280 k-points, spin-polarised): from 4.8 min (bands at 422 k-points) to 7.3 min (bands at 320 k-points) on 16 vCPUs (Intel Xeon), summing to 38 min.", "BoltzTraP2, band interpolation and Boltzmann transport, 3 runs (22 atoms, 8 bands): from 3 s (106 irreducible k-points) to 5 s (844 irreducible k-points) on 4 vCPUs (AMD EPYC), summing to 11 s.", "Together these used 10 vCPU-hours."]}}